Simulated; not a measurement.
{"formula": "Rb3AuPb4", "space_group": "Pmmn", "property": "surface energy and band edges", "of": {"face": "(1 1 0)", "terminations": ["Rb, with Rb at 1.58 Å and Pb at 1.72 Å beneath it as cut", "Rb, with Pb at 0.14 Å beneath it as cut"]}, "method": {"name": "r²SCAN on a slab", "program": "dft"}, "notes": ["The slab's two sides differ, so its energy and stress are their means, and any pair of numbers is in the order of the terminations.", "The slab is bare and stoichiometric. A learned potential (PET-OMat) chose its cut.", "The values leave out spin–orbit coupling.", "The remaining notes are on the crystal's structure and ground state.", "Without spin–orbit coupling, the gap in r²SCAN of a compound of Pb, Bi or Po can be far wider than the real one, as it is in PbTe and Bi₂Te₃."], "caution": "Some of these results are doubtful; see the notes after them.", "structure": {"origin_choice": 2, "cell": {"a": 7.182, "b": 13.408, "c": 6.896}, "sites": [["Rb", "2a", 0.25, 0.25, 0.0528], ["Rb", "4e", 0.25, 0.0001, 0.6753], ["Au", "2b", 0.25, 0.75, 0.8159], ["Pb", "4e", 0.25, 0.6292, 0.1674], ["Pb", "4f", 0.5213, 0.25, 0.5351]], "relaxed_in": "r²SCAN", "starting_structure": "a calculated one from the Materials Project", "slab": {"atoms": 48, "thickness_A": 19.0, "surface_cell": {"a": 6.9, "b": 15.21, "gamma": 90.0}}}, "values": {"mean_surface_energy_J_per_m2": null, "ionisation_energy_eV": null, "electron_affinity_eV": null}, "ground_state": {"method": "r²SCAN", "program": "dft", "energy_above_hull_meV_per_atom": 0, "magnetic_order": "none"}, "notes_on_the_results": {"notes": ["As cut, the slab seems to have an electric field inside, from a polar cut or from charge that passes between its sides, and it wasn't relaxed. Another termination of this face needn't have one. Such a field tilts a slab's levels, and makes its energy depend on its thickness. So its figures are unreliable, and none is given as a value.", "The cut breaks 15.3 Rb–Pb (3.85 to 4.22 Å) bonds per nm², besides 3.8 Rb–Rb (4.24 to 4.33 Å) and 1.9 Rb–Au (3.70 Å) contacts, for the two new faces together.", "The remaining notes are on the crystal's structure and ground state.", "The crystal's relaxation moved far from the starting structure."], "on_the_method": {"known_error": "None applies, since it gives no value."}}, "run_times": {"this_property": ["The learned potential PET-OMat, first guess at the structure, which DFT may not use (16 atoms): 8 s on 4 vCPUs (Intel Xeon).", "The learned potential PET-OMat, screening and relaxations of candidate slabs, 3 runs (at most 128 atoms): from 48 s (1 face) to 7.5 min (12 faces) on 16 vCPUs (AMD EPYC), summing to 9.2 min.", "r²SCAN single point, 10 runs: from 13 s (32 atoms, 6 k-points, cell with vacuum) to 2.2 min (48 atoms, 32 k-points, cell with vacuum) on 16 vCPUs, summing to 7.4 min.", "r²SCAN single point, 5 runs (16 atoms): from 16 s (9 k-points, cell with vacuum) to 28 s (20 k-points, cell with vacuum) on 4 vCPUs (AMD EPYC), summing to 1.9 min.", "r²SCAN relaxation in a fixed cell, 6 runs (cell with vacuum): from 19 s (16 atoms, 16 k-points, 5 steps) to 1.7 min (48 atoms, 8 k-points, 6 steps) on 16 vCPUs, summing to 5.2 min.", "r²SCAN single point with band energies, 3 runs (cell with vacuum): from 31 s (32 atoms, 20 k-points, bands at 16 k-points) to 87 s (48 atoms, 10 k-points, bands at 17 k-points) on 16 vCPUs (AMD EPYC), summing to 3.0 min.", "r²SCAN single point with band energies, 2 runs (16 atoms, bands at 1 k-point): 17 s (24 k-points) and 20 s (32 k-points) on 4 vCPUs (AMD EPYC).", "HSE06 single point with band energies (16 atoms, 24 k-points, bands at 3 k-points): 27 s on 32 vCPUs (AMD EPYC).", "HSE06 single point, 3 runs (cell with vacuum): from 31 s (16 atoms, 9 k-points) to 2.6 min (32 atoms, 6 k-points) on 16 vCPUs, summing to 4.9 min.", "Together these used 8.3 vCPU-hours.", "These runs were for 4 cuts of its faces together."]}}